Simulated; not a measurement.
{"material": "LiAg", "structure_type": "space group Pm-3m", "space_group": "Pm-3m (221)", "method": "Plane-wave PAW DFT, on a perfect, fully ordered crystal. r²SCAN, PBEsol and RPBE each relaxed it at 0 K within its space group, and searched its primitive cell for a lower electronic or magnetic state. Each keeps its own lattice. The main method is r²SCAN, whose lattice and moments any further method takes, with no such search. Spin–orbit coupling is left out unless it's named. Each film or square line is a flawless single crystal at 295 K, with the bulk's bands, and with walls that are assumed to scatter every electron diffusely. Grain boundaries, liners, surface states and confinement are left out, so the narrowest widths only show that model's limit. It's solved in the relaxation-time approximation, in which each state takes the transport time of the nearest patch of the Fermi surface in the bulk's full Boltzmann solution for scattering by phonons. A mean is over 192 evenly spread orientations, as for long grains in series.", "lab_check": "This model passed its lab check on elemental metals' films. With diffuse faces the main method differed from 16 measured rises in resistivity of thin single-crystal films, of 6 elemental metals and nearly all from one laboratory, by 39% on average (12 too low), where our limit for passing is 50%, and gave about half of the one magnet's. It differed from 12 less certain values by a factor of 1.5 on average. An earlier study of this model missed a stricter limit on more films. Lines are unchecked. No compound has a firm check.", "conventional_cell_by_method": {"r²SCAN": {"a_A": 3.1441}, "PBEsol": {"a_A": 3.109}, "RPBE": {"a_A": 3.2397}}, "primitive_cell_in_r²SCAN": {"vectors_A": [[3.1441, 0.0, 0.0], [0.0, 3.1441, 0.0], [0.0, 0.0, 3.1441]], "fractional_sites": [["Li", 0.0, 0.0, 0.0], ["Ag", 0.5, 0.5, 0.5]]}, "largest_difference_from_a_fuller_solution_on_the_Cartesian_axes_at_5_to_20_nm_percent": {"r²SCAN": 0.5, "PBEsol": 0.4, "RPBE": 0.5, "r²SCAN with spin–orbit coupling": 0.4}, "widths_nm": [2, 3, 4, 5, 7, 10, 15, 20, 30, 50], "mean_resistivity_uohm_cm": {"r²SCAN": {"bulk": 7.54, "film": [29.5, 23.0, 19.5, 17.3, 14.7, 12.6, 10.9, 10.1, 9.17, 8.47], "line": [56.2, 40.3, 32.3, 27.4, 21.8, 17.5, 14.2, 12.4, 10.7, 9.38]}, "PBEsol": {"bulk": 7.14, "film": [28.5, 22.1, 18.7, 16.6, 14.1, 12.1, 10.4, 9.58, 8.72, 8.04], "line": [54.2, 38.9, 31.1, 26.4, 21.0, 16.8, 13.5, 11.9, 10.2, 8.92]}, "RPBE": {"bulk": 7.34, "film": [30.2, 23.4, 19.8, 17.5, 14.8, 12.6, 10.9, 9.97, 9.05, 8.32], "line": [59.3, 42.3, 33.7, 28.5, 22.5, 17.9, 14.3, 12.5, 10.7, 9.27]}, "r²SCAN with spin–orbit coupling": {"bulk": 7.74, "film": [30.2, 23.5, 19.9, 17.7, 15.0, 12.9, 11.2, 10.3, 9.4, 8.69], "line": [57.2, 41.1, 32.9, 28.0, 22.3, 17.9, 14.5, 12.7, 11.0, 9.61]}}, "least_and_most_of_the_orientations_tried_in_r²SCAN_uohm_cm": {"film": {"5 nm": [13.0, 20.9], "10 nm": [10.5, 14.2], "20 nm": [9.04, 10.8]}, "line": {"5 nm": [21.3, 31.2], "10 nm": [14.2, 19.1], "20 nm": [10.7, 13.1]}}, "by_top_face_in_r²SCAN_uohm_cm": {"(001), with the current along [100]": {"film": {"5 nm": 15.4, "10 nm": 11.4, "20 nm": 9.37}, "line": {"5 nm": 21.7, "10 nm": 14.5, "20 nm": 11.0}}, "(001), with the current at right angles to [100]": {"film": {"5 nm": 15.4, "10 nm": 11.4, "20 nm": 9.37}, "line": {"5 nm": 21.7, "10 nm": 14.5, "20 nm": 11.0}}, "(110), with the current along [001]": {"film": {"5 nm": 13.0, "10 nm": 10.5, "20 nm": 9.04}, "line": {"5 nm": 21.3, "10 nm": 14.2, "20 nm": 10.7}}, "(110), with the current at right angles to [001]": {"film": {"5 nm": 16.9, "10 nm": 13.1, "20 nm": 10.6}, "line": {"5 nm": 30.6, "10 nm": 18.8, "20 nm": 12.8}}, "(111), with the current along [10-1]": {"film": {"5 nm": 20.9, "10 nm": 14.2, "20 nm": 10.7}, "line": {"5 nm": 31.2, "10 nm": 19.1, "20 nm": 13.1}}, "(111), with the current at right angles to [10-1]": {"film": {"5 nm": 20.9, "10 nm": 14.2, "20 nm": 10.7}, "line": {"5 nm": 27.3, "10 nm": 17.6, "20 nm": 12.5}}}, "mean_resistivity_of_a_10_nm_line": {"range_across_methods_as_percent_of_their_mean": 6.3, "over_copper's_in_the_same_functional": {"r²SCAN": 2.16, "PBEsol": 2.1, "RPBE": 2.07, "r²SCAN with spin–orbit coupling": 2.21}}, "mean_resistivity_of_a_5_nm_line": {"range_across_methods_as_percent_of_their_mean": 7.6, "over_copper's_in_the_same_functional": {"r²SCAN": 1.89, "PBEsol": 1.84, "RPBE": 1.85, "r²SCAN with spin–orbit coupling": 1.93}}, "run_times": ["r²SCAN relaxation of the crystal, with a search for lower electronic states, in the DFT code (2 atoms): 18 s on 32 vCPUs (Intel Xeon).", "PBEsol relaxation of the crystal, with a search for lower electronic states, in the DFT code (2 atoms): 12 s on 32 vCPUs (AMD EPYC).", "RPBE relaxation of the crystal, with a search for lower electronic states, in the DFT code (2 atoms): 9 s on 32 vCPUs (AMD EPYC).", "r²SCAN phonons and phonon-limited resistivity, in the DFT code (2 atoms): 329 s on 32 vCPUs (Intel Xeon).", "PBEsol phonons and phonon-limited resistivity, in the DFT code (2 atoms): 185 s on 32 vCPUs (AMD EPYC 9755).", "RPBE phonons and phonon-limited resistivity, in the DFT code (2 atoms): 90 s on 32 vCPUs (Intel Xeon).", "r²SCAN with spin–orbit coupling phonons and phonon-limited resistivity, in the DFT code (2 atoms): 367 s on 32 vCPUs (Intel Xeon)."]}